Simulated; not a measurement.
{"formula": "Se", "space_group": "P3_221", "property": "band gap under pressure", "method": {"name": "r²SCAN+rVV10, from cells of slightly less and more volume with the shape and atoms relaxed, at 0 K", "program": "dft", "known_error": "In our tests of r²SCAN on nine mostly stiff crystals without moments, the gap's dE/d ln V was on average 1.0 eV from the measured one and its dE/dP 7 meV per GPa, though a soft crystal's error per GPa can be many times that."}, "notes": ["Its molecules, chains or layers are only weakly bound to one another, so the modulus, and any slope per GPa, is rough.", "The remaining notes are on the crystal's structure and ground state.", "The gap in r²SCAN+rVV10 is typically 20 to 30% too narrow, by our tests."], "structure": {"cell": {"a": 7.771, "c": 4.859}, "sites": [["Se", "3a", 0.1286, 0, "2/3"], ["Se", "6c", 0.221, 0.6912, 0.0964]], "relaxed_in": "r²SCAN+rVV10", "starting_structure": "a calculated one from the Alexandria database"}, "values": {"gap_slope_with_pressure_meV_per_GPa": -113, "gap_slope_with_log_volume_eV": 1.63, "least_direct_gap_slope_with_log_volume_eV": 1.95, "hydrostatic_bulk_modulus_GPa": 14.5}, "measured": ["Measured on Se (phase not stated): bulk modulus 9.1 GPa (298 K, isothermal).", "Measured on Se (hexagonal, P3121): bulk modulus 7.9 GPa (piston displacement)."], "ground_state": {"method": "r²SCAN+rVV10", "program": "dft", "energy_above_hull_meV_per_atom": 21, "band_gap_eV": 1.33, "magnetic_order": "none"}, "notes_on_the_results": {"notes": ["With 2% less and more volume (steps of 0.02 in ln V), and the shape and atoms relaxed, the pressure changes by +0.31 and −0.27 GPa, which is a bulk modulus of 14.5 GPa. Each 1% of volume changes a by 0.45% and c by 0.09%.", "The r²SCAN+rVV10 gap changes by −33 meV when squeezed and by +33 meV when stretched, so dE/d ln V is 1.63 eV and dE/dP is −113.0 meV per GPa.", "The least direct gap changes by −39 meV when squeezed and by +39 meV when stretched, so its dE/d ln V is 1.95 eV and its dE/dP is −135.2 meV per GPa.", "The remaining notes are on the crystal's structure and ground state.", "Another structure of this formula, a measured one (COD 9008579) in space group P3_221 too but with its atoms arranged differently, lies 21 meV per atom below the crystal."]}, "run_times": {"this_property": ["r²SCAN+rVV10 relaxation in a fixed cell, 5 runs (9 atoms, 180 k-points): from 7 s (1 step) to 19 s (4 steps) on 16 vCPUs (AMD EPYC), summing to 63 s.", "r²SCAN+rVV10 single point with band energies, 3 runs (9 atoms, 36 k-points, bands at 17 k-points): 13 to 14 s each on 4 vCPUs (AMD EPYC), summing to 40 s.", "Together these used 19 vCPU-minutes."]}}